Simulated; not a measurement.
{"formula": "C30H16CuN6O2", "space_group": "P-1", "property": "electric field gradients and quadrupole couplings", "method": {"name": "r²SCAN+rVV10", "program": "dft", "known_error": "In our tests on 74 crystals, none a known magnet or with a U, 83 quadrupole couplings lay typically 10% from the measured ones, but small ones can be far off, and in four salts with nearly degenerate d orbitals Fe's Mössbauer splittings were mostly 1.6 to 3 times too large."}, "notes": ["The gradients are for atoms at rest. Vzz is the tensor's principal value of largest size. A coupling is the size of eQVzz/h, for the isotope's tabulated quadrupole moment Q (Stone, IAEA, INDC(NDS)-0833, 2021). A site's number counts its element's sites in the structure's order.", "The gradients are those of the magnetic state, whose order, uneven filling of the orbitals or slight distortion can give a site a gradient or an asymmetry that the structure's symmetry forbids. Where it makes a site's atoms differ, the largest is given. An NQR line leaves out the hyperfine field of that order, which would split it.", "Our tests had no ²H, and no ¹⁴N in a molecule. Where water or a CH₃, NH₃ or NH₄ group turns, a measured coupling is an average, and can be far smaller.", "The remaining notes are on the crystal's structure and ground state.", "r²SCAN binds monovalent Cu in oxides too weakly against divalent Cu and the metal, by about 0.1 eV for each Cu atom in our test against measurement. So it makes Cu₂O unstable against CuO and Cu, though the real one is stable.", "Without a U, the gap in r²SCAN+rVV10 of a compound with moments on an open d shell can be several times too narrow.", "r²SCAN+rVV10 can choose the wrong magnetic order, or give one to a crystal that really has none."], "caution": "The crystal's structure or ground state is in some doubt; see the notes after the results.", "values": {"sites": {"Cu": {"Vzz_1e21_V_per_m2": 3.61, "asymmetry": 0.04, "Vzz_axis": "towards a neighbouring O", "isotope": "63Cu", "quadrupole_coupling_size_MHz": 19.2, "highest_NQR_line_MHz": 9.61}, "C1": {"Vzz_1e21_V_per_m2": -3.21, "asymmetry": 0.05}, "C2": {"Vzz_1e21_V_per_m2": -3.3, "asymmetry": 0.09}, "C3": {"Vzz_1e21_V_per_m2": 1.43, "asymmetry": 0.21}, "C4": {"Vzz_1e21_V_per_m2": -3.03, "asymmetry": 0.79}, "C5": {"Vzz_1e21_V_per_m2": 2.25, "asymmetry": 0.14}, "C6": {"Vzz_1e21_V_per_m2": -2.25, "asymmetry": 0.47}, "C7": {"Vzz_1e21_V_per_m2": 3.35, "asymmetry": 0.3}, "C8": {"Vzz_1e21_V_per_m2": 3.07, "asymmetry": 0.42}, "C9": {"Vzz_1e21_V_per_m2": 4.05, "asymmetry": 0.15}, "C10": {"Vzz_1e21_V_per_m2": 3.35, "asymmetry": 0.09}, "C11": {"Vzz_1e21_V_per_m2": 3.02, "asymmetry": 0.23}, "C12": {"Vzz_1e21_V_per_m2": 3.2, "asymmetry": 0.77}, "C13": {"Vzz_1e21_V_per_m2": 2.27, "asymmetry": 0.33}, "C14": {"Vzz_1e21_V_per_m2": 3.04, "asymmetry": 0.44}, "C15": {"Vzz_1e21_V_per_m2": 2.8, "asymmetry": 0.17}, "O": {"Vzz_1e21_V_per_m2": 11.5, "asymmetry": 0.36, "isotope": "17O", "quadrupole_coupling_size_MHz": 7.14, "highest_NQR_line_MHz": 2.09}, "N1": {"Vzz_1e21_V_per_m2": -7.87, "asymmetry": 0.31, "isotope": "14N", "quadrupole_coupling_size_MHz": 3.89, "highest_NQR_line_MHz": 3.22}, "N2": {"Vzz_1e21_V_per_m2": -8.0, "asymmetry": 0.32, "isotope": "14N", "quadrupole_coupling_size_MHz": 3.95, "highest_NQR_line_MHz": 3.28}, "N3": {"Vzz_1e21_V_per_m2": -5.15, "asymmetry": 0.03, "isotope": "14N", "quadrupole_coupling_size_MHz": 2.54, "highest_NQR_line_MHz": 1.93}, "H1": {"Vzz_1e21_V_per_m2": 2.92, "asymmetry": 0.07, "isotope": "2H", "quadrupole_coupling_size_MHz": 0.202, "highest_NQR_line_MHz": 0.155}, "H2": {"Vzz_1e21_V_per_m2": 2.81, "asymmetry": 0.07, "isotope": "2H", "quadrupole_coupling_size_MHz": 0.194, "highest_NQR_line_MHz": 0.149}, "H3": {"Vzz_1e21_V_per_m2": 2.72, "asymmetry": 0.05, "isotope": "2H", "quadrupole_coupling_size_MHz": 0.188, "highest_NQR_line_MHz": 0.143}, "H4": {"Vzz_1e21_V_per_m2": 2.73, "asymmetry": 0.08, "isotope": "2H", "quadrupole_coupling_size_MHz": 0.189, "highest_NQR_line_MHz": 0.145}, "H5": {"Vzz_1e21_V_per_m2": 2.93, "asymmetry": 0.07, "isotope": "2H", "quadrupole_coupling_size_MHz": 0.203, "highest_NQR_line_MHz": 0.156}, "H6": {"Vzz_1e21_V_per_m2": 2.83, "asymmetry": 0.07, "isotope": "2H", "quadrupole_coupling_size_MHz": 0.195, "highest_NQR_line_MHz": 0.15}, "H7": {"Vzz_1e21_V_per_m2": 2.85, "asymmetry": 0.04, "isotope": "2H", "quadrupole_coupling_size_MHz": 0.197, "highest_NQR_line_MHz": 0.149}, "H8": {"Vzz_1e21_V_per_m2": 2.81, "asymmetry": 0.07, "isotope": "2H", "quadrupole_coupling_size_MHz": 0.194, "highest_NQR_line_MHz": 0.149}}}, "structure": {"cell": {"a": 6.954, "b": 7.408, "c": 11.663, "alpha": 82.3, "beta": 86.92, "gamma": 68.26}, "sites": [["Cu", "1a", 0, 0, 0], ["C", "2i", 0.0458, 0.7635, 0.6138], ["C", "2i", 0.0996, 0.9055, 0.342], ["C", "2i", 0.1276, 0.0589, 0.3901], ["C", "2i", 0.1505, 0.2187, 0.1106], ["C", "2i", 0.1852, 0.3638, 0.1622], ["C", "2i", 0.3148, 0.0312, 0.1167], ["C", "2i", 0.3148, 0.0309, 0.443], ["C", "2i", 0.3407, 0.1855, 0.4941], ["C", "2i", 0.3496, 0.2034, 0.825], ["C", "2i", 0.3733, 0.3226, 0.2174], ["C", "2i", 0.3952, 0.3395, 0.8764], ["C", "2i", 0.4129, 0.7154, 0.0696], ["C", "2i", 0.4685, 0.8591, 0.7766], ["C", "2i", 0.4813, 0.8447, 0.4505], ["C", "2i", 0.4956, 0.0105, 0.8276], ["O", "2i", 0.0192, 0.7593, 0.9418], ["N", "2i", 0.0767, 0.7777, 0.3042], ["N", "2i", 0.1926, 0.6219, 0.6146], ["N", "2i", 0.2736, 0.895, 0.0665], ["H", "2i", 0.0661, 0.5085, 0.1592], ["H", "2i", 0.2164, 0.3278, 0.4891], ["H", "2i", 0.2036, 0.2429, 0.781], ["H", "2i", 0.2854, 0.4886, 0.8755], ["H", "2i", 0.3255, 0.8872, 0.7322], ["H", "2i", 0.3673, 0.6143, 0.0292], ["H", "2i", 0.3933, 0.4374, 0.2584], ["H", "2i", 0.4649, 0.7253, 0.4126]], "relaxed_in": "r²SCAN+rVV10", "starting_structure": "a measured one from the Crystallography Open Database"}, "ground_state": {"method": "r²SCAN+rVV10", "program": "dft", "energy_above_hull_meV_per_atom": 295, "magnetic_order": "ferromagnetic", "kind_of_order_is_decided_in_this_method": false}, "notes_on_the_results": {"notes": ["By Löwdin's projections, Cu's d orbitals hold 9.31 electrons, and dxy + dx²−y² − (dxz + dyz)/2 − dz² is +0.26, with z along the axis of Vzz. These counts move charge from anions to cations, so they compare only between sites with like neighbours, and to about 0.03 electron. A positive imbalance makes Vzz more positive, but uneven p orbitals, which aren't counted, often outweigh it.", "The remaining notes are on the crystal's structure and ground state.", "Its volume ends 7% smaller than in the measured structure from which it began. The calculation leaves out thermal and zero-point expansion.", "The magnetic order is undecided, since the lowest states are too close to rank with confidence."]}, "run_times": {"this_property": ["r²SCAN+rVV10 single point with electric field gradients (55 atoms, 96 k-points, spin-polarised): 72 s on 16 vCPUs (AMD EPYC).", "r²SCAN+rVV10 single point (55 atoms, 96 k-points, spin-polarised): 1.7 min on 16 vCPUs (AMD EPYC).", "Together these used 47 vCPU-minutes."]}}